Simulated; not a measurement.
{"title": "Diffusion of Sb through Ta₂C, by Ta vacancies", "series": ["Guests in Ta₂C, on the Ta site", "Sb in conducting carbides, on a metal's site"], "method": "Plane-wave PAW DFT in our DFT code, in a neutral periodic cell of the ideal crystal, of fixed size, at 0 K, with no zero-point energy or spin–orbit coupling. The learned potential PET-OMat-S 1.0 proposed starting structures, and gives none of the values. r²SCAN relaxed them with quicker settings: a 2×2×2 k-mesh, a smearing of 0.2 eV, coarser grids, larger cores for a host's late metals, and plane waves that fade out around 390 eV. r²SCAN's energies are single points at those structures, on a 6×6×6 mesh (interpolated from a coarser one) with that cutoff at 390 eV and a search for lower electronic and magnetic states, and are extrapolated from a smearing of 0.1 eV to none. PBEsol, RPBE and optB86b-vdW gave single points on the coarse mesh, with spin only where r²SCAN has moments and with those structures stretched to each one's own lattice, and take r²SCAN's correction for the mesh. Tantalum has 13 valence electrons.", "search": "The potential found 22 forms and tried 89 paths between them. r²SCAN then made 15 relaxations, screened the saddles that could matter by single points, and made 11 climbing-image elastic bands, from bent starts. No saddle's vibrations were calculated. The search allows one vacancy, within 5.5 Å of the guest, and at most one host atom on a wrong site, so it leaves out clusters of vacancies. This is diffusion through the perfect lattice, while in a real film grain boundaries are often much faster.", "definitions": "The migration barrier is the highest saddle of the lowest path found on which the guest can travel without end, over the defect's lowest form. The pair has to travel as a whole, so the vacancy must also get round the guest, or leave it and come back. A binding energy is positive where the two attract. The activation energies are the highest saddle over the lone guest on its site, with and without the cost of making the vacancy, and hold at low temperature while few guests are paired. But where a vacancy costs less than the binding energy, most guests on these sites are paired in equilibrium, so the one with equilibrium vacancies counts from the pair, and equals the migration barrier. Clusters aren't allowed for. A guest that prefers another sort of site has to pay that difference too. A removed host atom goes to a reservoir at either of two limits. Each is where the host meets that pure element (body-centred cubic Ta; diamond) or, if that comes first, where the other element's vacancies cost nothing. Each method has its own limits, which are named as in r²SCAN. These are outer bounds, which ignore antisites, the host's other compounds and any that the guest would form. A relaxation volume is by how much the defect would swell the crystal at a fixed shape (which the bulk modulus also assumes), and directions are on the conventional cell's three axes.", "known_errors": "Against measurements, the main method's activation energies with equilibrium vacancies, taken at a pure element's chemical potential or midway between the two and not at these records' narrower limits, were 51% off on average (2.25 eV, and at worst 101% too high, for Mo in MoSi₂) for 10 cases in TiC, ZrC, NbC, NiAl, MoSi₂, TiSi₂, CoSi₂ and TiN, and 9 were too high. That misses our mark for the values. The other functionals erred alike. The cell's size and the search's limits explain a part. The rest, which wasn't tested, is probably that real samples are off stoichiometry, and diffuse by clusters of defects or along boundaries. So diffusion in a real film may be many decades faster. The barrier wasn't checked apart from the other terms. In tests, a final mesh 1.6 times as dense moved 9 barriers by 0.01 eV on average (0.4% of their size, and 0.03 eV at most), and 21 vacancies' formation energies by 0.03 eV on average (1.4% of their size, and 0.13 eV at most). Cells of twice the size moved 14 barriers by 0.09 eV on average (3.0% of their size, and 0.39 eV at most), and 12 vacancies' formation energies by 0.07 eV on average (2.3% of their size, and 0.29 eV at most). VASP in our DFT code's place moved 7 barriers by 0.01 eV on average (0.3% of their size, and 0.02 eV at most), and 4 vacancies' formation energies by 0.01 eV on average (0.3% of their size, and 0.02 eV at most). The search can miss a lower path or form. Of 53 routes that a test searched again, twice as hard and with other potentials, 4 ended with a saddle or a resting form over 0.1 eV lower, and 2 with one that much higher, by up to 23% of the barrier. Binding energies are less sure in proportion. The denser mesh moved 7 of them by 0.03 eV on average (9% of their size, and 0.06 eV at most), and the larger cells moved 10 by 0.04 eV (10%, and 0.14 eV at most).", "host": {"name": "Ta₂C", "structure": "anti-CdI₂ type", "space_group": "P-3m1 (164)", "r²SCAN lattice constants, Å": [3.11, 3.11, 4.942], "r²SCAN bulk modulus, GPa": 270, "supercell": "108 sites, at least 11.85 Å from their images", "formation energy, eV per atom": {"r²SCAN": -0.73, "PBEsol": -0.67, "RPBE": -0.66, "optB86b-vdW": -0.66}, "r²SCAN mean Bader charges, e": {"Ta": 1.0, "C": -2.01}, "r²SCAN chemical potentials, in eV from the pure elements'": {"Ta-rich": {"Ta": 0.0, "C": -2.19}, "C-rich": {"Ta": -1.1, "C": 0.0}}}, "values": {"migration barrier, eV": {"r²SCAN": 5.23, "PBEsol": 4.99, "RPBE": 4.98, "optB86b-vdW": 4.96}, "vacancy's formation energy, eV": {"against pure Ta": {"r²SCAN": 5.46, "PBEsol": 5.68, "RPBE": 5.16, "optB86b-vdW": 5.49}, "Ta-rich": {"r²SCAN": 5.46, "PBEsol": 5.68, "RPBE": 5.16, "optB86b-vdW": 5.49}, "C-rich": {"r²SCAN": 4.36, "PBEsol": 4.68, "RPBE": 4.17, "optB86b-vdW": 4.5}}, "activation energy with equilibrium vacancies, eV": {"Ta-rich": {"r²SCAN": 8.49, "PBEsol": 8.8, "RPBE": 8.11, "optB86b-vdW": 8.43}, "C-rich": {"r²SCAN": 7.39, "PBEsol": 7.8, "RPBE": 7.12, "optB86b-vdW": 7.43}}, "binding energy of the lowest pair, eV": {"r²SCAN": 2.2, "PBEsol": 1.88, "RPBE": 2.02, "optB86b-vdW": 2.03}, "activation energy at a fixed concentration of vacancies, eV": {"r²SCAN": 3.03, "PBEsol": 3.12, "RPBE": 2.96, "optB86b-vdW": 2.94}, "r²SCAN binding energy of a pair 5.37 Å apart, partly with the quicker settings, eV": 0.11, "the path's highest hop that moves the guest": {"in which": "an atom of Ta moves 3.2 Å and the guest moves 1.05 Å", "its top over the lowest pair, eV": {"r²SCAN": 5.23, "PBEsol": 4.99, "RPBE": 4.98, "optB86b-vdW": 4.96}}, "directions": "That barrier is for travel within the (0 0 1) plane or any equivalent. A vacancy that goes further than 5.5 Å from the guest wasn't tried, and might open more directions at that barrier.", "migration barrier in all three dimensions (an upper bound), eV": {"r²SCAN": 6.91, "PBEsol": 6.55, "RPBE": 6.49, "optB86b-vdW": 6.61}, "agreement": "r²SCAN, PBEsol, RPBE and optB86b-vdW put the migration barrier from 4.96 to 5.23 eV, a spread of 5% of r²SCAN's value."}, "rates": {"about": "Each is log₁₀ of a rate in s⁻¹, as ν exp(−E/kT) with that functional's energy. ν is 3.5 THz, the frequency in a sine-shaped well of the limiting hop's r²SCAN height, length and mass. That leaves out the entropy and the number of equivalent hops, which can add two or more decades, and an error of 0.1 eV is 0.75 decades at 400 °C.", "one pair's passages over the highest saddle": {"100 °C": {"r²SCAN": -58.1, "PBEsol": -54.9, "RPBE": -54.7, "optB86b-vdW": -54.5}, "400 °C": {"r²SCAN": -26.6, "PBEsol": -24.8, "RPBE": -24.7, "optB86b-vdW": -24.6}, "800 °C": {"r²SCAN": -12.0, "PBEsol": -10.9, "RPBE": -10.8, "optB86b-vdW": -10.8}}}, "the lowest form, in r²SCAN": {"form": "The guest lies off the sites, 1.51 Å from the nearest. Empty sites: Ta (1.5 Å from the guest), Ta (1.5 Å from the guest).", "guest's nearest atoms' distances, Å": {"Ta": [2.74, 2.75, 2.75, 2.75, 3.38, 3.38, 3.39, 3.39], "C": [3.0, 3.0, 3.01, 3.01]}, "guest's moment, μB": 0.0, "relaxation volume, Å³": 1.7, "atoms around the guest (x y z from it, Å)": "Ta 2.37 -0.46 1.30; Ta 0.79 2.28 1.30; Ta -0.80 -2.28 -1.30; Ta -2.38 0.45 -1.30; C 0.75 -1.40 -2.54; C -0.84 1.35 -2.54; C 0.84 -1.36 2.55; C -0.76 1.40 2.55; Ta 2.26 -2.19 -1.23; Ta -0.76 3.06 -1.23; Ta 0.76 -3.06 1.24; Ta -2.27 2.18 1.24"}, "the highest saddle, in r²SCAN": {"on a hop in which": "an atom of Ta moves 3.2 Å and the guest moves 1.05 Å", "guest's nearest atoms' distances, Å": {"C": [2.43, 2.54, 2.57], "Ta": [2.75, 2.78, 2.79, 3.03, 3.06, 3.08, 3.1]}, "guest's moment, μB": 0.0, "relaxation volume, Å³": 0.8, "atoms around the guest (x y z from it, Å)": "C -1.47 -0.91 1.71; C 0.09 1.87 1.72; C 1.66 -0.94 1.73; Ta -1.46 0.93 -2.14; Ta 0.17 -1.81 -2.10; Ta 2.55 0.63 -0.94; Ta -3.00 -0.01 0.43; Ta -1.43 -2.67 0.42; Ta -1.44 2.69 0.43; Ta 1.68 -2.57 0.43; Ta 1.60 2.77 0.46; Ta -1.43 0.89 2.92; Ta 1.66 0.87 2.85; Ta 0.09 -1.79 2.95"}, "path": {"about": "Energies here are r²SCAN's with the quicker settings, over form A, which is the lowest with the final ones. These hops can be repeated without end, and each round advances the guest by 1.56 Å along [1 0 0] on average.", "forms": {"A": {"energy, eV": 0.0, "form": "The guest lies off the sites, 1.51 Å from the nearest. Empty sites: Ta (1.5 Å from the guest), Ta (1.5 Å from the guest)."}, "B": {"energy, eV": 1.58, "form": "The guest is on a site of Ta, 0.51 Å from its centre. Empty site: Ta (2.8 Å from the guest)."}}, "hops": [{"from": "A", "to": "B", "in which": "an atom of Ta moves 3.2 Å and the guest moves 1.05 Å", "top, eV": 5.18}, {"from": "B", "to": "B", "in which": "the guest moves 2.41 Å", "top, eV": 1.84}, {"from": "B", "to": "A", "in which": "an atom of Ta moves 3.2 Å and the guest moves 1.05 Å", "top, eV": 5.18}]}, "run_times": ["r²SCAN relaxation of the perfect supercell, in our DFT code (108 atoms): 64 s on 16 vCPUs (AMD EPYC).", "r²SCAN single points at the full cutoff, on the fine mesh with a search for lower electronic states, and on the coarse mesh, in our DFT code, 2 runs (107 to 108 atoms): 641 to 657 s each on 16 vCPUs (AMD EPYC).", "single points in PBEsol, RPBE, optB86b-vdW, in our DFT code, 2 runs (107 to 108 atoms): 102 to 114 s each on 8 vCPUs (AMD EPYC).", "relaxations of a reference crystal or molecule in each functional, in our DFT code, 8 runs (1 to 8 atoms): 4 to 56 s each on 8 vCPUs (AMD EPYC).", "a search for forms and paths with the learned potential PET-OMat-S 1.0, which only proposes structures (107 atoms): 1,392 s on 8 vCPUs (AMD EPYC).", "a stretch of the search for the lowest path, which is many r²SCAN relaxations and elastic bands, in our DFT code (107 atoms): 301 s on one H100.", "r²SCAN single points at the full cutoff, on the fine mesh with a search for lower electronic states, and on the coarse mesh, in our DFT code, 7 runs (107 to 108 atoms): 27 to 44 s each on one H100.", "single points in PBEsol, RPBE, optB86b-vdW, in our DFT code, 2 runs (107 to 108 atoms): 11 to 28 s each on one H100.", "a search for single sites' forms with the learned potential PET-OMat-S 1.0, which only proposes structures, 2 runs (107 to 108 atoms): 61 to 214 s each on 4 vCPUs (Intel Xeon).", "r²SCAN relaxations of one site, in our DFT code, 2 runs (107 to 108 atoms): 81 to 220 s each on 8 vCPUs (AMD EPYC, AMD EPYC 9755)."]}